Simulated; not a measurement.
{"formula": "SrSi2", "space_group": "P4_332", "property": "Seebeck coefficient against doping and temperature", "of": {"carriers": "holes"}, "method": {"name": "Boltzmann equation at a constant relaxation time, on HSE06's bands with spin–orbit coupling, as our own script fitted them to its levels and r²SCAN's", "program": "The DFT code and BoltzTraP2 26.3.1", "known_error": "In our tests on five undoped semimetals at 300 K, it had the wrong sign in two, and missed the measured coefficients by 8 to 79 μV/K, while it gave another, Fe₂VAl, a false gap of about 1 eV. In later tests with the DFT code on ScAs and WSi₂, whose bands overlap by over 1 eV, it had the right signs, and missed their small coefficients by up to 7 μV/K. In our tests on 16 doped crystals with gaps under 1 eV in r²SCAN, it missed 66 measured coefficients by 20 μV/K in the median, and nine in ten by under 70."}, "notes": ["BoltzTraP2 interpolated the bands from 122 k-points that symmetry leaves distinct, and misses further points near the edges by about 1 meV.", "The undoped values hang on the gap, and the coefficient above all on the assumption that electrons and holes have the same relaxation time.", "Each mass is that of one parabolic band with as many holes and the same conductivity or Seebeck coefficient. Those are of the holes alone, and count the undoped crystal's own among them.", "While one sign of carrier conducts, the coefficient depends on how the relaxation time changes with energy, and not on its length. The second set of values has scattering in proportion to the density of states, which in doped crystals missed measurements by more, nearly always falling short, and sometimes had the wrong sign.", "Doping only moves the Fermi level in the static crystal's bands, which is crude at 10²¹ per cm³. Phonon drag and polarons are left out, and whether the crystal can be so doped or so heated isn't calculated."], "caution": "Some of these results are doubtful; see the notes after them.", "structure": {"cell": {"a": 6.544}, "sites": [["Sr", "4a", 0.125, 0.125, 0.125], ["Si", "8c", 0.4218, 0.4218, 0.4218]], "relaxed_in": "r²SCAN", "starting_structure": "a measured one from the Crystallography Open Database"}, "values": {"net_doping_per_cm3": [1e+18, 1e+19, 1e+20, 1e+21], "seebeck_coefficient_microvolt_per_K": {"300 K": [116, 141, 82, 29], "600 K": [93, 100, 125, 52], "900 K": [85, 88, 111, 70]}, "seebeck_coefficient_with_scattering_by_density_of_states_microvolt_per_K": {"300 K": [172, 154, 37, 40], "600 K": [111, 108, 72, 46], "900 K": [89, 88, 80, 53]}, "conductivity_over_relaxation_time_1e18_per_ohm_m_s": {"300 K": [2.3, 2.9, 13, 67], "600 K": [8.4, 8.8, 14, 64], "900 K": [15, 16, 19, 62]}, "undoped_seebeck_coefficient_microvolt_per_K": {"300 K": 110, "600 K": 93, "900 K": 85}, "undoped_seebeck_coefficient_with_scattering_by_density_of_states_microvolt_per_K": {"300 K": 173, "600 K": 111, "900 K": 89}, "undoped_conductivity_over_relaxation_time_1e18_per_ohm_m_s": {"300 K": 2.2, "600 K": 8.4, "900 K": 15}, "undoped_carriers_of_each_sign_per_cm3": {"300 K": 1.2e+19, "600 K": 5.7e+19, "900 K": 1.3e+20}, "fermi_level_below_the_valence_band_top_eV": {"300 K": [0.0, 0.01, 0.1, 0.32], "600 K": [0.03, 0.03, 0.08, 0.32], "900 K": [0.04, 0.05, 0.08, 0.32]}, "conductivity_mass_in_electron_masses": {"300 K": [0.19, 0.19, 0.21, 0.42], "600 K": [0.24, 0.24, 0.26, 0.44], "900 K": [0.3, 0.31, 0.32, 0.46]}, "seebeck_mass_in_electron_masses": {"300 K": [0.65, 0.65, 0.63, 0.96], "600 K": [0.71, 0.71, 0.74, 0.88], "900 K": [0.8, 0.8, 0.82, 0.81]}, "highest_power_factor_over_relaxation_time_1e10_W_per_m_K2_s": {"300 K": 10, "600 K": 29, "900 K": 41}, "doping_at_that_power_factor_per_cm3": {"300 K": 5e+20, "600 K": 4e+20, "900 K": 5e+20}, "seebeck_coefficient_at_that_power_factor_microvolt_per_K": {"300 K": 50, "600 K": 96, "900 K": 106}, "with_a_coefficient_of_at_least_100_microvolt_per_K": {"highest_power_factor_over_relaxation_time_1e10_W_per_m_K2_s": {"300 K": 10, "600 K": 29}, "doping_at_that_power_factor_per_cm3": {"300 K": 5e+19, "600 K": 3e+20}, "seebeck_coefficient_at_that_power_factor_microvolt_per_K": {"300 K": 117, "600 K": 101}}, "gap_of_these_bands_eV": 0.05}, "ground_state": {"method": "r²SCAN", "program": "dft", "energy_above_hull_meV_per_atom": 0, "magnetic_order": "none"}, "notes_on_the_results": {"notes": ["The bands are r²SCAN's, corrected by a fit to HSE06's own levels at 50 k-points. Near the edges the fit misses a point that is left out of it by about 14 meV, on average.", "The bands have a gap of 0.05 eV, against an overlap of 0.05 eV in r²SCAN with spin–orbit coupling. A narrow gap or an overlap can change much with the method, and these results with it.", "Within 0.3 eV of their top, the valence bands have maxima at a point near k = (0.3, 0, 0) (6 valleys). Here k is in the reciprocal axes of the conventional cell. Valleys with a barrier of under 15 meV between them count as one.", "If the real crystal has a gap, even HSE06 may leave it too narrow or closed, since the structure was relaxed without one, which can move the bonds that set it.", "The undoped crystal's own electrons and holes change the coefficient by 10 μV/K or more up to 10¹⁹ per cm³ at 300 K, up to 10²⁰ at 600 K and up to 10²⁰ at 900 K, and the second set's often at heavier doping and lower temperature too. Those values hang on the gap, and on giving electrons and holes the same relaxation time.", "The highest power factor is sought among the dopings of 10¹⁷ to 10²¹ per cm³ that give the coefficient the carriers' own sign, and leave the Fermi level within 0.5 eV of the gap. At 300 and 600 K its coefficient is under 100 μV/K in size, so the carriers' own conduction of heat would leave a poor thermoelectric.", "The remaining notes are on the crystal's structure and ground state.", "The ground state's bands, in r²SCAN, touch or overlap only slightly, and that functional can close a real gap."]}, "run_times": {"this_property": ["r²SCAN+SOC single point with band energies, 6 runs (12 atoms, 256 k-points): from 16 s (bands at 4 k-points) to 40 s (bands at 65 k-points) on 16 vCPUs (AMD EPYC), summing to 2.6 min.", "Gaussian-process model of a hybrid's correction to the bands, 4 runs: 1 to 2 s each on 4 vCPUs (AMD EPYC), summing to 5 s.", "HSE06+SOC single point with band energies, 3 runs (12 atoms, 3×3×3 k-mesh, light settings): from 3.7 min (bands at 14 k-points) to 3.9 min (bands at 18 k-points) on 16 vCPUs (AMD EPYC), summing to 11 min.", "BoltzTraP2, band interpolation and Boltzmann transport (12 atoms, 16 bands, 122 irreducible k-points): 5 s on 4 vCPUs (AMD EPYC).", "BoltzTraP2, band interpolation and search for valleys (12 atoms, 16 bands, 122 irreducible k-points): 4 s on 4 vCPUs (AMD EPYC).", "Together these used 3.7 vCPU-hours."]}}